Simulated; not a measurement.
{"formula": "Li2Ga7", "space_group": "Cm", "property": "band gap", "method": {"name": "HSE06, without phonons or spin–orbit coupling, but for the values that name the coupling", "program": "dft", "known_error": "In our tests on 27 semiconductors to which it gave under 1 eV, HSE06 missed the measured gap by 0.2 eV on average."}, "notes": ["HSE06's band edges were sought on its k-mesh, at points where the ground state's bands lie at or near their edges, and where its own levels pointed to a narrower gap. So a place that symmetry doesn't fix is usually taken from those bands, and is only rough.", "Coordinates of k are in the reciprocal axes of the conventional cell."], "caution": "The crystal's structure or ground state is in some doubt; see the notes after the results.", "values": {"band_gap_eV": 0.33, "gap_type": "indirect", "valence_top_at": "Γ", "conduction_bottom_at": "zone-boundary point k = (0.5, 0.5, 0)", "least_direct_gap_eV": 0.89, "least_direct_gap_at": "near k = (0.36, 0, −0.17)", "band_gap_with_spin_orbit_eV": 0.31}, "structure": {"cell": {"a": 12.177, "b": 8.37, "c": 7.361, "beta": 114.98}, "sites": [["Li", "2a", 0, 0, 0], ["Li", "2a", 0.2366, 0, 0.8625], ["Li", "4b", 0.3096, 0.3, 0.486], ["Ga", "2a", 0.0403, 0, 0.4451], ["Ga", "2a", 0.2089, 0, 0.3044], ["Ga", "2a", 0.4239, 0, 0.5625], ["Ga", "2a", 0.6096, 0, 0.2023], ["Ga", "2a", 0.6333, 0, 0.548], ["Ga", "2a", 0.8239, 0, 0.1822], ["Ga", "4b", 0.0632, 0.2408, 0.6643], ["Ga", "4b", 0.176, 0.2433, 0.0782], ["Ga", "4b", 0.2846, 0.3379, 0.8588], ["Ga", "4b", 0.4541, 0.1582, 0.889]], "relaxed_in": "r²SCAN", "starting_structure": "a calculated one from the Materials Project"}, "ground_state": {"method": "r²SCAN", "program": "dft", "energy_above_hull_meV_per_atom": 0, "band_gap_eV": 0.21, "magnetic_order": "none"}, "notes_on_the_results": {"notes": ["The gap with spin–orbit coupling is HSE06's, less the 0.02 eV that the coupling takes from the gap in r²SCAN on this structure.", "The remaining notes are on the crystal's structure and ground state.", "The crystal's relaxation moved far from the starting structure."]}, "run_times": {"this_property": ["HSE06 single point with band energies, 4 runs (18 atoms, 48 k-points): from 36 s (bands at 6 k-points) to 3.7 min (bands at 15 k-points) on 16 vCPUs, summing to 8.2 min.", "r²SCAN+SOC single point with band energies (18 atoms, 48 k-points, with a search for the band edges over many further k-points): 1.9 min on 16 vCPUs (Intel Xeon).", "Together these used 2.7 vCPU-hours.", "Of these, the runs added for a study of the band edges with spin–orbit coupling (methods run: r²SCAN+SOC) used 30 vCPU-minutes.", "A calculation may also rest on runs that weren't added for it."]}}